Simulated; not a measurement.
{"formula": "Ca2Hf3O8", "space_group": "C2/m", "property": "lattice thermal conductivity", "of": {"temperature_K": 600}, "method": {"name": "the phonons' Boltzmann equation with three-phonon, four-phonon and isotope scattering, and wave-like tunnelling between branches, on forces from r²SCAN", "program": "The DFT code, phono3py 4.13 and FourPhonon 1.3, with our own scripts for the force constants", "known_error": "In our test of r²SCAN near 300 K on 7 crystals with such strongly damped phonons, it was typically a factor of 1.4 from the measured value, and mostly too low."}, "notes": ["The crystal is taken as perfectly ordered, and any mixing of its elements on one kind of site, as in a solid solution, would usually lower the conductivity, and greatly if their masses differ widely.", "The conductivity is a mean over directions, for the perfect lattice as it is at 0 K, whether or not that survives to this temperature.", "The force constants were fitted to the forces in 108 randomly displaced supercells, with Born charges found by perturbation theory with r²SCAN.", "The strongest bonds set the cubic forces' share, which says little of a loosely held atom.", "The carriers' medians are weighted by the heat that each mode carries, and that of the free path needn't be the product of the other two. These medians follow whichever modes still carry the heat, so more scattering can raise them.", "Branches are counted from the lowest at each wavevector.", "The phonons' mesh has 630 wavevectors, and a listed mode's share of the heat is that of all its equivalent wavevectors together. The modes nearest Γ also stand for the longer waves that the mesh misses, so their shares, and those of the lowest frequencies, depend on the mesh.", "Tunnelling between branches is in the conductivity, and is left out of the shares of the heat and of the medians.", "The grains' walls are taken to scatter every phonon. The values by axis within one grain have the bulk crystal's tunnelling.", "An element's sites are numbered in the order in which the structure lists them.", "Wavevectors q are in the reciprocal axes of the conventional cell.", "The values leave out spin–orbit coupling.", "The remaining notes are on the crystal's structure and ground state.", "The gap in r²SCAN is typically 20 to 30% too narrow, by our tests."], "caution": "Some of these results are doubtful; see the notes after them.", "structure": {"cell": {"a": 11.298, "b": 6.449, "c": 5.379, "beta": 110.98}, "sites": [["Ca", "4i", 0.2796, 0, 0.8479], ["Hf", "2a", 0, 0, 0], ["Hf", "4h", 0, 0.2639, 0.5], ["O", "4i", 0.1012, 0, 0.4127], ["O", "4i", 0.396, 0, 0.5654], ["O", "8j", 0.1099, 0.2192, 0.8969]], "relaxed_in": "r²SCAN", "starting_structure": "a calculated one, made by putting other elements into a structure from the Materials Project or the Crystallography Open Database and relaxing it with the learned potential PET-OMat"}, "values": {"conductivity_W_per_m_K": 3.5, "conductivity_by_axis_W_per_m_K": {"a": 2.8, "b": 3.6, "c": 4.4}, "principal_conductivities_W_per_m_K": [2.6, 3.6, 4.4], "isotopically_pure_conductivity_W_per_m_K": 3.5, "conductivity_in_100_nm_grains_W_per_m_K": 2.6, "conductivity_by_axis_within_one_100_nm_grain_W_per_m_K": {"a": 2.0, "b": 2.8, "c": 3.2}, "frequency_below_which_heat_is_carried_in_100_nm_grains_cm-1": {"50%": 62, "90%": 229}, "percent_of_heat_by_the_lowest_three_branches_in_100_nm_grains": 68, "lattice_thermal_diffusivity_mm2_per_s": 1.3, "isochoric_heat_capacity_MJ_per_m3_K": 2.75, "heat_carriers": {"median_free_path_nm": 26, "median_speed_km_per_s": 2.8, "median_lifetime_ps": 9.1, "percent_of_heat_capacity_that_carries_half_the_heat": 0.54}, "frequency_below_which_heat_is_carried_cm-1": {"50%": 54, "90%": 181}, "percent_of_heat_by_frequency_cm-1": {"0 to 50": 46, "50 to 100": 33, "100 to 150": 9, "150 to 200": 4, "200 to 250": 2, "250 to 300": 1, "300 to 350": 1, "over 350": 4}, "percent_of_heat_by_branch": {"1": 20, "2": 31, "3": 25, "4": 2, "5": 2, "6": 6, "7 to 39": 13}, "modes_that_carry_the_most_heat": [{"branch": 3, "at": "q = (0, 0, 1/9)", "equivalent_wavevectors": 2, "frequency_cm-1": 42, "speed_km_per_s": 5.8, "lifetime_ps": 26, "percent_of_heat": 3.7}, {"branch": 3, "at": "q = (0, 1/7, 0)", "equivalent_wavevectors": 2, "frequency_cm-1": 46, "speed_km_per_s": 6.1, "lifetime_ps": 20, "percent_of_heat": 3.5}, {"branch": 3, "at": "q = (1/5, 0, 0)", "equivalent_wavevectors": 2, "frequency_cm-1": 32, "speed_km_per_s": 5.0, "lifetime_ps": 37, "percent_of_heat": 3.3}, {"branch": 1, "at": "q = (1/5, 0, −1/9)", "equivalent_wavevectors": 2, "frequency_cm-1": 20, "speed_km_per_s": 2.8, "lifetime_ps": 82, "percent_of_heat": 2.8}, {"branch": 2, "at": "q = (1/5, 1/7, 0)", "equivalent_wavevectors": 4, "frequency_cm-1": 31, "speed_km_per_s": 3.3, "lifetime_ps": 33, "percent_of_heat": 2.6}, {"branch": 3, "at": "q = (1/5, 1/7, −1/9)", "equivalent_wavevectors": 4, "frequency_cm-1": 60, "speed_km_per_s": 5.3, "lifetime_ps": 12, "percent_of_heat": 2.4}, {"branch": 3, "at": "q = (0, 1/7, 1/9)", "equivalent_wavevectors": 4, "frequency_cm-1": 61, "speed_km_per_s": 5.4, "lifetime_ps": 9.4, "percent_of_heat": 2.1}, {"branch": 3, "at": "q = (1/5, 1/7, 0)", "equivalent_wavevectors": 4, "frequency_cm-1": 51, "speed_km_per_s": 5.5, "lifetime_ps": 9.1, "percent_of_heat": 2.0}], "heat_capacity_weighted_anharmonic_linewidth_percent_of_frequency": 4.1, "cubic_forces_at_classical_thermal_displacements_percent_of_harmonic": 21, "four_phonon_percent_of_heat_carrying_phonons_scattering": 7, "tunnelling_percent_of_conductivity": 13}, "ground_state": {"method": "r²SCAN", "program": "dft", "energy_above_hull_meV_per_atom": 62, "magnetic_order": "none"}, "notes_on_the_results": {"notes": ["The direction of the lowest principal value lies 1° from the normal to b and c.", "The conductivity would be 7% higher without four-phonon scattering, and unchanged in the relaxation-time approximation.", "Our own correction for the longest sound waves, which phono3py's mesh samples poorly, gives 14% of the conductivity.", "Tunnelling isn't calculated again for the mean values without four-phonon scattering, with one isotope of each element and in grains, but is held at 0.46 W/(m K).", "By the fitted force constants, the lowest optical mode at Γ is 89 cm⁻¹, moving the atoms mostly along a, with 91% of its kinetic energy on Hf (91% on Hf2); and the lowest mode of the waves that double the cell, at the zone-boundary point q = (1, 0, 0), is 48 cm⁻¹, moving the atoms mostly along b, with 84% of its kinetic energy on Hf (60% on Hf2 and 23% on Hf1) and 15% on O.", "At 600 K its phonons are strongly damped. Heat then also shifts their frequencies, which is left out, and can change the value by a third or more.", "A separate calculation of its harmonic spectrum, by frozen waves, found no imaginary mode at its own wavevectors.", "The remaining notes are on the crystal's structure and ground state.", "Learned potentials relaxed some other structures of this formula and put them higher, and DFT didn't calculate them, so one may still be lower."]}, "run_times": {"this_property": ["Drawing of randomly displaced supercells: 2 s on 4 vCPUs (AMD EPYC).", "r²SCAN single point, 70 runs: from 15 s (39 atoms, 4 k-points) to 43 s (65 atoms, 4 k-points) on 4 vCPUs (AMD EPYC), summing to 34 min.", "r²SCAN single point, 42 runs: from 11 s (52 atoms, 2×2×2 k-mesh) to 26 s (65 atoms, 12 k-points) on 16 vCPUs (AMD EPYC), summing to 11 min.", "r²SCAN DFPT permittivity and Born charges with their ground state (13 atoms, 60 k-points, further k-points of its own for the field's response): 17 s on 16 vCPUs (AMD EPYC).", "phono3py and FourPhonon, phonon Boltzmann transport with three-phonon scattering and randomly sampled four-phonon processes, after a fit of force constants to given forces (13 atoms, 630 three-phonon q-points): 5.7 min on 16 vCPUs (Intel Xeon).", "Together these used 6.7 vCPU-hours."]}}